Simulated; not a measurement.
{"formula": "Li3Er2YSe6", "space_group": "C2/m", "property": "band gap", "method": {"name": "HSE06, without phonons or spin–orbit coupling", "program": "our DFT code", "known_error": "In our tests on six semiconductors with 4f electrons in the core, HSE06's gap was narrower than the measured one, mostly an edge of absorption, by 0.35 eV on average and by up to 0.6."}, "notes": ["HSE06's band edges were sought on its k-mesh, at points where the ground state's bands lie at or near their edges, and where its own levels pointed to a narrower gap. So a place that symmetry doesn't fix is usually taken from those bands, and is only rough.", "Real 4f levels can lie within the gap, and absorb light below it.", "Coordinates of k are in the reciprocal axes of the conventional cell.", "The remaining notes are on the crystal's structure and ground state.", "Er is calculated as trivalent, with its 4f electrons held in the core, so their moment and levels are left out. Its PAW file is pslibrary's, regenerated with an added f projector that was set by agreement with VASP."], "structure": {"cell": {"a": 6.987, "b": 12.101, "c": 6.886, "beta": 109.77}, "sites": [["Li", "2a", 0, 0, 0], ["Li", "4g", 0, 0.333, 0], ["Er", "4h", 0, 0.1666, 0.5], ["Y", "2d", 0, 0.5, 0.5], ["Se", "4i", 0.2474, 0, 0.7504], ["Se", "8j", 0.2486, 0.168, 0.25]], "relaxed_in": "r²SCAN", "starting_structure": "a calculated one from the Alexandria database"}, "values": {"band_gap_eV": 2.42, "gap_type": "indirect", "valence_top_at": "near k = (0.06, 0.08, −0.01)", "conduction_bottom_at": "zone-boundary point k = (0, 1, 0)", "least_direct_gap_eV": 3.01, "least_direct_gap_at": "near k = (0.01, 0.76, 0)"}, "ground_state": {"method": "r²SCAN", "program": "our DFT code", "energy_above_hull_meV_per_atom": 0, "band_gap_eV": 2.02, "magnetic_order_without_4f_moments": "none"}, "run_times": {"this_property": ["Our DFT code, HSE06 single point with band energies (12 atoms, 36 k-points, bands at 3 k-points): 2.2 min on 16 vCPUs (Intel Xeon)."]}}